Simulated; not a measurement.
{"formula": "BaPdTlPb", "space_group": "Cmc2_1", "property": "plasma frequency and Fermi velocity", "method": {"name": "r²SCAN", "program": "The DFT code and BoltzTraP2 26.3.1", "known_error": "In our tests on 28 metals, its plasma frequencies missed the measured ones by 13% in the median and were mostly too high, most of all in the magnets Fe and FeSn, at 1.7 and 2.6 times the measured."}, "notes": ["BoltzTraP2 interpolated the bands from 1060 irreducible k-points. The sums over the Fermi surface are at 300 K, without spin–orbit coupling. The plasma frequency is Drude's, unscreened. All electrons are taken to have one mean free path λ, which isn't calculated. Correlations that make electrons heavier are left out."], "structure": {"cell": {"a": 4.591, "b": 12.202, "c": 8.201}, "sites": [["Ba", "4a", 0, 0.0549, 0], ["Pd", "4a", 0, 0.2194, 0.4956], ["Tl", "4a", 0, 0.3466, 0.1954], ["Pb", "4a", 0, 0.3377, 0.8004]], "relaxed_in": "r²SCAN", "starting_structure": "a calculated one from the Open Quantum Materials Database"}, "values": {"plasma_frequency_eV": 3.76, "rms_fermi_velocity_1e5_m_per_s": 5.86, "resistivity_times_mean_free_path_1e-16_ohm_m2": 21.6, "lowest_plasma_frequency_eV": 3.61, "highest_plasma_frequency_eV": 3.92, "resistivity_times_mean_free_path_along_best_axis_1e-16_ohm_m2": 18.9, "resistivity_times_mean_free_path_along_worst_axis_1e-16_ohm_m2": 24.6}, "ground_state": {"method": "r²SCAN", "program": "dft", "energy_above_hull_meV_per_atom": 0, "magnetic_order": "none"}, "notes_on_the_results": {"notes": ["The plasma frequency is 3.92 eV along a, 3.75 along c and 3.61 along b, with a root mean square of 3.76. On their own k-mesh, these sums have 0.45 states per eV and atom at the Fermi level.", "The resistivity times λ is 18.9 × 10⁻¹⁶ Ω m² along a, 22.0 along c and 24.6 along b, with a harmonic mean of 21.6."]}, "run_times": {"this_property": ["r²SCAN single point with band energies (8 atoms, 240 k-points, bands at 70 k-points): 23 s on 4 vCPUs (AMD EPYC).", "r²SCAN single point with band energies, 6 runs (8 atoms, 240 k-points): from 11 s (bands at 168 k-points) to 29 s (bands at 320 k-points) on 16 vCPUs, summing to 2.0 min.", "BoltzTraP2, band interpolation and Boltzmann transport, 4 runs (8 atoms, 5 bands): from 4 s (70 irreducible k-points) to 9 s (1,060 irreducible k-points) on 4 vCPUs (AMD EPYC), summing to 24 s.", "Together these used 35 vCPU-minutes."]}}